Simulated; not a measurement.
{"formula": "Co2ZnGa", "space_group": "P4/mmm", "property": "magnetic moments under pressure", "method": {"name": "r²SCAN, from cells of slightly less and more volume with the shape and atoms relaxed, at 0 K", "program": "dft", "known_error": "In our tests of r²SCAN on three strongly magnetic metals, the net moment's fall with pressure was within 12% of the measured one in two of them, but three times too small in YFe₂, and in 29 crystals whose d ln m/d ln V was 1 or more, another meta-GGA found no magnetic order in half, and typically differed by a factor of two in the rest."}, "notes": ["The remaining notes are on the crystal's structure and ground state.", "r²SCAN puts the magnetic metals Cr, Fe and Co too low in energy beside many of their compounds, so one that has been made can seem unstable, most of all where that element is among its competing phases.", "r²SCAN can give a metal moments that are too large, or that the real one lacks, and can choose the wrong order."], "caution": "Some of these results are doubtful; see the notes after them.", "structure": {"cell": {"a": 3.966, "c": 2.992}, "sites": [["Co", "2e", 0, 0.5, 0.5], ["Zn", "1a", 0, 0, 0], ["Ga", "1c", 0.5, 0.5, 0]], "relaxed_in": "r²SCAN", "starting_structure": "a calculated one from the Open Quantum Materials Database"}, "values": {"log_moment_slope_with_log_volume": 2.68, "hydrostatic_bulk_modulus_GPa": 144}, "ground_state": {"method": "r²SCAN", "program": "dft", "energy_above_hull_meV_per_atom": 57, "magnetic_order": "antiferromagnetic"}, "notes_on_the_results": {"notes": ["With 2% less and more volume (steps of 0.02 in ln V), and the shape and atoms relaxed, in the same magnetic order, the pressure changes by +3.14 and −2.61 GPa, which is a bulk modulus of 144 GPa. Each 1% of volume changes a by 0.34% and c by 0.32%.", "The integral of the spin density's size, which is 0.65 μB per atom, changes by −5.30% when squeezed and by +5.42% when stretched, so d ln m/d ln V is 2.68.", "Its elastic constants didn't settle whether the structure is mechanically stable, and these results are for it with its symmetry kept.", "The remaining notes are on the crystal's structure and ground state.", "Another structure of this formula, one from the Materials Project in space group I4/mmm, lies 8 meV per atom below the crystal."]}, "run_times": {"this_property": ["r²SCAN relaxation in a fixed cell, 7 runs (4 atoms, 4,320 k-points, spin-polarised, 1 step): 16 to 33 s each on 16 vCPUs, summing to 3.0 min."]}}